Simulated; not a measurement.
{"series": "On fluorinated monoclinic ZrO₂(-111), with 18.0 F per nm², one Zr atom takes one acac after another", "what_changes": "their number", "about": "These values are gathered from the members' own records, and the series may have further members that aren't given here. A pair of members is compared in the methods that have both. The methods disagree on it if two put it in opposite orders, each by more than any stated margin, and it's otherwise too close to tell if one is within that margin. Signs are counted likewise. A percentage is null where the mean size is within the margin. Agreement between methods doesn't show that they're right.", "quantities": [{"quantity": "the energy to take up the last ligand from its acid, in eV", "methods_and_checks": ["A model of a step in thermal atomic layer etching. Materials and reagents are varied systematically, so this pair needn't be a known or workable etch. Each value is the energy of its equation's right side less the left, so a large positive one is a very unfavourable step. What isn't in square brackets is a gas. Each gas is the one written molecule, though some would condense or form dimers, as those of Al and Ga do strongly. Plane-wave PAW DFT, with no zero-point terms. Learned potentials proposed the structures, r²SCAN+rVV10 converged them, and any other method is a single point on those. RPBE has no dispersion term, so can put a state that dispersion binds, as it does a large adsorbed molecule, far too high. This sort missed our check against the temperatures at which chlorosilanes and TiCl₄ begin to etch fluoride powders, which tests only an order. Over 17 cases, the energy of an atom's whole removal from one flat face in r²SCAN+rVV10 put 28 of 38 like pairs (74%) in the measured order, where the mark was 75% and chance gives 50%. Those cases rest on seven slabs, and no other ligand or sort of surface was tested. With two or more ligands on the atom, one search alone can miss a far lower form. "], "members": [{"member": "1", "note": "[surface] + Hacac → [Zr with 1 acac] + HF. It starts from a rebuilt surface, 0.85 eV below the prepared one in r²SCAN+rVV10, in which the Zr atom has already come out onto the surface, 6.4 Å from its site, and has 6 F as neighbours. An O and an F have also traded sites 8 Å from that atom, which gives 0.2 eV of that gain. With 1 acac, 1 of the surface's own O has changed site. That state's energy includes this, on which the methods can differ much. acac is acetylacetonate. The whole face can rebuild to a lower form. Its own record lists a doubt.", "r²SCAN+rVV10": -0.98, "HSE06-D3(BJ)": -1.06, "rev-vdW-DF2": -0.7, "RPBE": 0.63, "ωB97M-V": -1.14}, {"member": "2", "note": "[Zr with 1 acac] + Hacac → [Zr with 2 acac] + HF. It starts from a rebuilt surface, 0.85 eV below the prepared one in r²SCAN+rVV10, in which the Zr atom has already come out onto the surface, 6.4 Å from its site, and has 6 F as neighbours. An O and an F have also traded sites 8 Å from that atom, which gives 0.2 eV of that gain. With 1 acac, 1 of the surface's own O has changed site. That state's energy includes this, on which the methods can differ much. With 2 acac, 1 of the surface's own O has changed site. That state's energy includes this, on which the methods can differ much. acac is acetylacetonate. The whole face can rebuild to a lower form. Its own record lists a doubt.", "r²SCAN+rVV10": -0.57, "HSE06-D3(BJ)": -0.73, "rev-vdW-DF2": -0.45, "RPBE": 0.37, "ωB97M-V": -0.66}, {"member": "3", "note": "[Zr with 2 acac] + Hacac → [Zr with 3 acac] + HF. It starts from a rebuilt surface, 0.85 eV below the prepared one in r²SCAN+rVV10, in which the Zr atom has already come out onto the surface, 6.4 Å from its site, and has 6 F as neighbours. An O and an F have also traded sites 8 Å from that atom, which gives 0.2 eV of that gain. With 2 acac, 1 of the surface's own O has changed site. That state's energy includes this, on which the methods can differ much. With 3 acac, 1 of the surface's own O has changed site. That state's energy includes this, on which the methods can differ much. With 3 acac, the Zr atom has moved 6.5 Å from its place in the rebuilt surface. acac is acetylacetonate. The whole face can rebuild to a lower form. Its own record lists a doubt.", "r²SCAN+rVV10": 0.07, "HSE06-D3(BJ)": -0.02, "rev-vdW-DF2": 0.14, "RPBE": 1.05, "ωB97M-V": -0.07}, {"member": "4", "note": "[Zr with 3 acac] + Hacac → [Zr with 4 acac] + HF. It starts from a rebuilt surface, 0.85 eV below the prepared one in r²SCAN+rVV10, in which the Zr atom has already come out onto the surface, 6.4 Å from its site, and has 6 F as neighbours. An O and an F have also traded sites 8 Å from that atom, which gives 0.2 eV of that gain. With 3 acac, 1 of the surface's own O has changed site. That state's energy includes this, on which the methods can differ much. With 3 acac, the Zr atom has moved 6.5 Å from its place in the rebuilt surface. With 4 acac, 1 of the surface's own O has changed site. That state's energy includes this, on which the methods can differ much. With 4 acac, the Zr atom has moved 6.4 Å from its place in the rebuilt surface. acac is acetylacetonate. By a learned potential, the surface with 4 acac on its Zr atom and 4 F fewer is metastable by about 0.5 eV. The whole face can rebuild to a lower form. Its own record lists a doubt.", "r²SCAN+rVV10": 0.65, "HSE06-D3(BJ)": 0.68, "rev-vdW-DF2": 0.75, "RPBE": 2.14, "ωB97M-V": 0.48}], "agreement": {"margin": 0.03, "all methods but RPBE": {"on_each_member's_sign": {"agree": 3, "disagree": 1}, "on_each_pair's_order": {"agree": 6, "disagree": 0}}, "all methods": {"on_each_member's_sign": {"agree": 1, "disagree": 3}, "on_each_pair's_order": {"agree": 5, "disagree": 1}}, "HSE06-D3(BJ) against r²SCAN+rVV10": {"on_each_member's_sign": {"agree": 3, "disagree": 0, "too_close_to_tell": 1}, "on_each_pair's_order": {"agree": 6, "disagree": 0}, "mean_difference": -0.075, "mean_absolute_difference_as_percent_of_the_mean_size": 15.9, "mean_absolute_difference_in_changes_between_members_as_percent_of_their_mean_size": 10.5}, "rev-vdW-DF2 against r²SCAN+rVV10": {"on_each_member's_sign": {"agree": 4, "disagree": 0}, "on_each_pair's_order": {"agree": 6, "disagree": 0}, "mean_difference": 0.142, "mean_absolute_difference_as_percent_of_the_mean_size": 25.1, "mean_absolute_difference_in_changes_between_members_as_percent_of_their_mean_size": 11.8}, "ωB97M-V against r²SCAN+rVV10": {"on_each_member's_sign": {"agree": 3, "disagree": 1}, "on_each_pair's_order": {"agree": 6, "disagree": 0}, "mean_difference": -0.14, "mean_absolute_difference_as_percent_of_the_mean_size": 24.7, "mean_absolute_difference_in_changes_between_members_as_percent_of_their_mean_size": 4.7}, "RPBE against r²SCAN+rVV10": {"on_each_member's_sign": {"agree": 2, "disagree": 2}, "on_each_pair's_order": {"agree": 5, "disagree": 1}, "mean_difference": 1.25, "mean_absolute_difference_as_percent_of_the_mean_size": 221.1, "mean_absolute_difference_in_changes_between_members_as_percent_of_their_mean_size": 45.6}}}, {"quantity": "the energy for the atom to leave with its ligands, in eV", "methods_and_checks": ["A model of a step in thermal atomic layer etching. Materials and reagents are varied systematically, so this pair needn't be a known or workable etch. Each value is the energy of its equation's right side less the left, so a large positive one is a very unfavourable step. What isn't in square brackets is a gas. Each gas is the one written molecule, though some would condense or form dimers, as those of Al and Ga do strongly. Plane-wave PAW DFT, with no zero-point terms. Learned potentials proposed the structures, r²SCAN+rVV10 converged them, and any other method is a single point on those. RPBE has no dispersion term, so can put a state that dispersion binds, as it does a large adsorbed molecule, far too high. This sort missed our check against the temperatures at which chlorosilanes and TiCl₄ begin to etch fluoride powders, which tests only an order. Over 17 cases, the energy of an atom's whole removal from one flat face in r²SCAN+rVV10 put 28 of 38 like pairs (74%) in the measured order, where the mark was 75% and chance gives 50%. Those cases rest on seven slabs, and no other ligand or sort of surface was tested. With two or more ligands on the atom, one search alone can miss a far lower form. "], "members": [{"member": "1", "note": "[Zr with 1 acac] → [vacancy] + ZrF₃(acac). It starts from a rebuilt surface, 0.85 eV below the prepared one in r²SCAN+rVV10, in which the Zr atom has already come out onto the surface, 6.4 Å from its site, and has 6 F as neighbours. An O and an F have also traded sites 8 Å from that atom, which gives 0.2 eV of that gain. With 1 acac, 1 of the surface's own O has changed site. That state's energy includes this, on which the methods can differ much. The whole face can rebuild to a lower form. Its own record lists a doubt.", "r²SCAN+rVV10": 3.41, "HSE06-D3(BJ)": 3.3, "rev-vdW-DF2": 2.68, "RPBE": 0.37, "ωB97M-V": 3.55}, {"member": "2", "note": "[Zr with 2 acac] → [vacancy] + ZrF₂(acac)₂. It starts from a rebuilt surface, 0.85 eV below the prepared one in r²SCAN+rVV10, in which the Zr atom has already come out onto the surface, 6.4 Å from its site, and has 6 F as neighbours. An O and an F have also traded sites 8 Å from that atom, which gives 0.2 eV of that gain. With 2 acac, 1 of the surface's own O has changed site. That state's energy includes this, on which the methods can differ much. The whole face can rebuild to a lower form. Its own record lists a doubt.", "r²SCAN+rVV10": 3.77, "HSE06-D3(BJ)": 3.83, "rev-vdW-DF2": 3.01, "RPBE": 0.19, "ωB97M-V": 3.9}, {"member": "3", "note": "[Zr with 3 acac] → [vacancy] + ZrF(acac)₃. It starts from a rebuilt surface, 0.85 eV below the prepared one in r²SCAN+rVV10, in which the Zr atom has already come out onto the surface, 6.4 Å from its site, and has 6 F as neighbours. An O and an F have also traded sites 8 Å from that atom, which gives 0.2 eV of that gain. With 3 acac, 1 of the surface's own O has changed site. That state's energy includes this, on which the methods can differ much. With 3 acac, the Zr atom has moved 6.5 Å from its place in the rebuilt surface. The whole face can rebuild to a lower form. Its own record lists a doubt.", "r²SCAN+rVV10": 3.93, "HSE06-D3(BJ)": 4.13, "rev-vdW-DF2": 3.2, "RPBE": -0.1, "ωB97M-V": 4.16}, {"member": "4", "note": "[Zr with 4 acac] → [vacancy] + Zr(acac)₄. It starts from a rebuilt surface, 0.85 eV below the prepared one in r²SCAN+rVV10, in which the Zr atom has already come out onto the surface, 6.4 Å from its site, and has 6 F as neighbours. An O and an F have also traded sites 8 Å from that atom, which gives 0.2 eV of that gain. With 4 acac, 1 of the surface's own O has changed site. That state's energy includes this, on which the methods can differ much. With 4 acac, the Zr atom has moved 6.4 Å from its place in the rebuilt surface. By a learned potential, the surface with 4 acac on its Zr atom and 4 F fewer is metastable by about 0.5 eV. The whole face can rebuild to a lower form. Its own record lists a doubt.", "r²SCAN+rVV10": 3.55, "HSE06-D3(BJ)": 3.76, "rev-vdW-DF2": 2.79, "ωB97M-V": 3.82}]}, {"quantity": "the energy of the whole removal from this site, in eV", "methods_and_checks": ["A model of a step in thermal atomic layer etching. Materials and reagents are varied systematically, so this pair needn't be a known or workable etch. Each value is the energy of its equation's right side less the left, so a large positive one is a very unfavourable step. What isn't in square brackets is a gas. Each gas is the one written molecule, though some would condense or form dimers, as those of Al and Ga do strongly. Plane-wave PAW DFT, with no zero-point terms. Learned potentials proposed the structures, r²SCAN+rVV10 converged them, and any other method is a single point on those. RPBE has no dispersion term, so can put a state that dispersion binds, as it does a large adsorbed molecule, far too high. This sort missed our check against the temperatures at which chlorosilanes and TiCl₄ begin to etch fluoride powders, which tests only an order. Over 17 cases, the energy of an atom's whole removal from one flat face in r²SCAN+rVV10 put 28 of 38 like pairs (74%) in the measured order, where the mark was 75% and chance gives 50%. Those cases rest on seven slabs, and no other ligand or sort of surface was tested. With two or more ligands on the atom, one search alone can miss a far lower form. "], "members": [{"member": "1", "note": "[surface] + Hacac → [vacancy] + ZrF₃(acac) + HF. It starts from a rebuilt surface, 0.85 eV below the prepared one in r²SCAN+rVV10, in which the Zr atom has already come out onto the surface, 6.4 Å from its site, and has 6 F as neighbours. An O and an F have also traded sites 8 Å from that atom, which gives 0.2 eV of that gain. The whole face can rebuild to a lower form. Its own record lists a doubt.", "r²SCAN+rVV10": 2.43, "HSE06-D3(BJ)": 2.23, "rev-vdW-DF2": 1.98, "RPBE": 0.99, "ωB97M-V": 2.4}, {"member": "2", "note": "[surface] + 2 Hacac → [vacancy] + ZrF₂(acac)₂ + 2 HF. It starts from a rebuilt surface, 0.85 eV below the prepared one in r²SCAN+rVV10, in which the Zr atom has already come out onto the surface, 6.4 Å from its site, and has 6 F as neighbours. An O and an F have also traded sites 8 Å from that atom, which gives 0.2 eV of that gain. The whole face can rebuild to a lower form. Its own record lists a doubt.", "r²SCAN+rVV10": 2.22, "HSE06-D3(BJ)": 2.04, "rev-vdW-DF2": 1.86, "RPBE": 1.2, "ωB97M-V": 2.1}, {"member": "3", "note": "[surface] + 3 Hacac → [vacancy] + ZrF(acac)₃ + 3 HF. It starts from a rebuilt surface, 0.85 eV below the prepared one in r²SCAN+rVV10, in which the Zr atom has already come out onto the surface, 6.4 Å from its site, and has 6 F as neighbours. An O and an F have also traded sites 8 Å from that atom, which gives 0.2 eV of that gain. The whole face can rebuild to a lower form. Its own record lists a doubt.", "r²SCAN+rVV10": 2.45, "HSE06-D3(BJ)": 2.33, "rev-vdW-DF2": 2.19, "RPBE": 1.95, "ωB97M-V": 2.29}, {"member": "4", "note": "[surface] + 4 Hacac → [vacancy] + Zr(acac)₄ + 4 HF. It starts from a rebuilt surface, 0.85 eV below the prepared one in r²SCAN+rVV10, in which the Zr atom has already come out onto the surface, 6.4 Å from its site, and has 6 F as neighbours. An O and an F have also traded sites 8 Å from that atom, which gives 0.2 eV of that gain. The whole face can rebuild to a lower form. Its own record lists a doubt.", "r²SCAN+rVV10": 2.73, "HSE06-D3(BJ)": 2.64, "rev-vdW-DF2": 2.54, "RPBE": 2.87, "ωB97M-V": 2.44}], "agreement": {"margin": 0.03, "all methods but RPBE": {"on_each_member's_sign": {"agree": 4, "disagree": 0}, "on_each_pair's_order": {"agree": 5, "disagree": 1}}, "all methods": {"on_each_member's_sign": {"agree": 4, "disagree": 0}, "on_each_pair's_order": {"agree": 4, "disagree": 2}}, "HSE06-D3(BJ) against r²SCAN+rVV10": {"on_each_member's_sign": {"agree": 4, "disagree": 0}, "on_each_pair's_order": {"agree": 5, "disagree": 0, "too_close_to_tell": 1}, "mean_difference": -0.148, "mean_absolute_difference_as_percent_of_the_mean_size": 6.0, "mean_absolute_difference_in_changes_between_members_as_percent_of_their_mean_size": 25.2}, "rev-vdW-DF2 against r²SCAN+rVV10": {"on_each_member's_sign": {"agree": 4, "disagree": 0}, "on_each_pair's_order": {"agree": 5, "disagree": 0, "too_close_to_tell": 1}, "mean_difference": -0.315, "mean_absolute_difference_as_percent_of_the_mean_size": 12.8, "mean_absolute_difference_in_changes_between_members_as_percent_of_their_mean_size": 56.8}, "ωB97M-V against r²SCAN+rVV10": {"on_each_member's_sign": {"agree": 4, "disagree": 0}, "on_each_pair's_order": {"agree": 5, "disagree": 0, "too_close_to_tell": 1}, "mean_difference": -0.15, "mean_absolute_difference_as_percent_of_the_mean_size": 6.1, "mean_absolute_difference_in_changes_between_members_as_percent_of_their_mean_size": 52.9}, "RPBE against r²SCAN+rVV10": {"on_each_member's_sign": {"agree": 4, "disagree": 0}, "on_each_pair's_order": {"agree": 4, "disagree": 1, "too_close_to_tell": 1}, "mean_difference": -0.705, "mean_absolute_difference_as_percent_of_the_mean_size": 31.5, "mean_absolute_difference_in_changes_between_members_as_percent_of_their_mean_size": 339.4}}}, {"quantity": "the energy to take up the last ligand from another reagent, in eV", "methods_and_checks": ["A model of a step in thermal atomic layer etching. Materials and reagents are varied systematically, so this pair needn't be a known or workable etch. Each value is the energy of its equation's right side less the left, so a large positive one is a very unfavourable step. What isn't in square brackets is a gas. Each gas is the one written molecule, though some would condense or form dimers, as those of Al and Ga do strongly. Plane-wave PAW DFT, with no zero-point terms. Learned potentials proposed the structures, r²SCAN+rVV10 converged them, and any other method is a single point on those. RPBE has no dispersion term, so can put a state that dispersion binds, as it does a large adsorbed molecule, far too high. This sort missed our check against the temperatures at which chlorosilanes and TiCl₄ begin to etch fluoride powders, which tests only an order. Over 17 cases, the energy of an atom's whole removal from one flat face in r²SCAN+rVV10 put 28 of 38 like pairs (74%) in the measured order, where the mark was 75% and chance gives 50%. Those cases rest on seven slabs, and no other ligand or sort of surface was tested. With two or more ligands on the atom, one search alone can miss a far lower form. "], "members": [{"member": "1", "note": "[surface] + Sn(acac)₂ → [Zr with 1 acac] + SnF(acac). It starts from a rebuilt surface, 0.85 eV below the prepared one in r²SCAN+rVV10, in which the Zr atom has already come out onto the surface, 6.4 Å from its site, and has 6 F as neighbours. An O and an F have also traded sites 8 Å from that atom, which gives 0.2 eV of that gain. With 1 acac, 1 of the surface's own O has changed site. That state's energy includes this, on which the methods can differ much. The whole face can rebuild to a lower form. Its own record lists a doubt.", "r²SCAN+rVV10": -1.21, "HSE06-D3(BJ)": -1.29, "rev-vdW-DF2": -0.96, "RPBE": 0.06, "ωB97M-V": -1.29}, {"member": "2", "note": "[Zr with 1 acac] + Sn(acac)₂ → [Zr with 2 acac] + SnF(acac). It starts from a rebuilt surface, 0.85 eV below the prepared one in r²SCAN+rVV10, in which the Zr atom has already come out onto the surface, 6.4 Å from its site, and has 6 F as neighbours. An O and an F have also traded sites 8 Å from that atom, which gives 0.2 eV of that gain. With 1 acac, 1 of the surface's own O has changed site. That state's energy includes this, on which the methods can differ much. With 2 acac, 1 of the surface's own O has changed site. That state's energy includes this, on which the methods can differ much. The whole face can rebuild to a lower form. Its own record lists a doubt.", "r²SCAN+rVV10": -0.79, "HSE06-D3(BJ)": -0.96, "rev-vdW-DF2": -0.71, "RPBE": -0.19, "ωB97M-V": -0.8}, {"member": "3", "note": "[Zr with 2 acac] + Sn(acac)₂ → [Zr with 3 acac] + SnF(acac). It starts from a rebuilt surface, 0.85 eV below the prepared one in r²SCAN+rVV10, in which the Zr atom has already come out onto the surface, 6.4 Å from its site, and has 6 F as neighbours. An O and an F have also traded sites 8 Å from that atom, which gives 0.2 eV of that gain. With 2 acac, 1 of the surface's own O has changed site. That state's energy includes this, on which the methods can differ much. With 3 acac, 1 of the surface's own O has changed site. That state's energy includes this, on which the methods can differ much. With 3 acac, the Zr atom has moved 6.5 Å from its place in the rebuilt surface. The whole face can rebuild to a lower form. Its own record lists a doubt.", "r²SCAN+rVV10": -0.16, "HSE06-D3(BJ)": -0.24, "rev-vdW-DF2": -0.12, "RPBE": 0.48, "ωB97M-V": -0.22}, {"member": "4", "note": "[Zr with 3 acac] + Sn(acac)₂ → [Zr with 4 acac] + SnF(acac). It starts from a rebuilt surface, 0.85 eV below the prepared one in r²SCAN+rVV10, in which the Zr atom has already come out onto the surface, 6.4 Å from its site, and has 6 F as neighbours. An O and an F have also traded sites 8 Å from that atom, which gives 0.2 eV of that gain. With 3 acac, 1 of the surface's own O has changed site. That state's energy includes this, on which the methods can differ much. With 3 acac, the Zr atom has moved 6.5 Å from its place in the rebuilt surface. With 4 acac, 1 of the surface's own O has changed site. That state's energy includes this, on which the methods can differ much. With 4 acac, the Zr atom has moved 6.4 Å from its place in the rebuilt surface. By a learned potential, the surface with 4 acac on its Zr atom and 4 F fewer is metastable by about 0.5 eV. The whole face can rebuild to a lower form. Its own record lists a doubt.", "r²SCAN+rVV10": 0.43, "HSE06-D3(BJ)": 0.46, "rev-vdW-DF2": 0.49, "RPBE": 1.58, "ωB97M-V": 0.34}], "agreement": {"margin": 0.03, "all methods but RPBE": {"on_each_member's_sign": {"agree": 4, "disagree": 0}, "on_each_pair's_order": {"agree": 6, "disagree": 0}}, "all methods": {"on_each_member's_sign": {"agree": 2, "disagree": 2}, "on_each_pair's_order": {"agree": 5, "disagree": 1}}, "HSE06-D3(BJ) against r²SCAN+rVV10": {"on_each_member's_sign": {"agree": 4, "disagree": 0}, "on_each_pair's_order": {"agree": 6, "disagree": 0}, "mean_difference": -0.075, "mean_absolute_difference_as_percent_of_the_mean_size": 13.9, "mean_absolute_difference_in_changes_between_members_as_percent_of_their_mean_size": 10.8}, "rev-vdW-DF2 against r²SCAN+rVV10": {"on_each_member's_sign": {"agree": 4, "disagree": 0}, "on_each_pair's_order": {"agree": 6, "disagree": 0}, "mean_difference": 0.108, "mean_absolute_difference_as_percent_of_the_mean_size": 16.6, "mean_absolute_difference_in_changes_between_members_as_percent_of_their_mean_size": 11.7}, "ωB97M-V against r²SCAN+rVV10": {"on_each_member's_sign": {"agree": 4, "disagree": 0}, "on_each_pair's_order": {"agree": 6, "disagree": 0}, "mean_difference": -0.06, "mean_absolute_difference_as_percent_of_the_mean_size": 9.3, "mean_absolute_difference_in_changes_between_members_as_percent_of_their_mean_size": 4.7}, "RPBE against r²SCAN+rVV10": {"on_each_member's_sign": {"agree": 2, "disagree": 2}, "on_each_pair's_order": {"agree": 5, "disagree": 1}, "mean_difference": 0.915, "mean_absolute_difference_as_percent_of_the_mean_size": 141.3, "mean_absolute_difference_in_changes_between_members_as_percent_of_their_mean_size": 45.4}}}, {"quantity": "the energy of the whole removal from this site by that reagent, in eV", "methods_and_checks": ["A model of a step in thermal atomic layer etching. Materials and reagents are varied systematically, so this pair needn't be a known or workable etch. Each value is the energy of its equation's right side less the left, so a large positive one is a very unfavourable step. What isn't in square brackets is a gas. Each gas is the one written molecule, though some would condense or form dimers, as those of Al and Ga do strongly. Plane-wave PAW DFT, with no zero-point terms. Learned potentials proposed the structures, r²SCAN+rVV10 converged them, and any other method is a single point on those. RPBE has no dispersion term, so can put a state that dispersion binds, as it does a large adsorbed molecule, far too high. This sort missed our check against the temperatures at which chlorosilanes and TiCl₄ begin to etch fluoride powders, which tests only an order. Over 17 cases, the energy of an atom's whole removal from one flat face in r²SCAN+rVV10 put 28 of 38 like pairs (74%) in the measured order, where the mark was 75% and chance gives 50%. Those cases rest on seven slabs, and no other ligand or sort of surface was tested. With two or more ligands on the atom, one search alone can miss a far lower form. "], "members": [{"member": "1", "note": "[surface] + Sn(acac)₂ → [vacancy] + ZrF₃(acac) + SnF(acac). It starts from a rebuilt surface, 0.85 eV below the prepared one in r²SCAN+rVV10, in which the Zr atom has already come out onto the surface, 6.4 Å from its site, and has 6 F as neighbours. An O and an F have also traded sites 8 Å from that atom, which gives 0.2 eV of that gain. The whole face can rebuild to a lower form. Its own record lists a doubt.", "r²SCAN+rVV10": 2.2, "HSE06-D3(BJ)": 2.0, "rev-vdW-DF2": 1.71, "RPBE": 0.43, "ωB97M-V": 2.26}, {"member": "2", "note": "[surface] + 2 Sn(acac)₂ → [vacancy] + ZrF₂(acac)₂ + 2 SnF(acac). It starts from a rebuilt surface, 0.85 eV below the prepared one in r²SCAN+rVV10, in which the Zr atom has already come out onto the surface, 6.4 Å from its site, and has 6 F as neighbours. An O and an F have also traded sites 8 Å from that atom, which gives 0.2 eV of that gain. The whole face can rebuild to a lower form. Its own record lists a doubt.", "r²SCAN+rVV10": 1.77, "HSE06-D3(BJ)": 1.58, "rev-vdW-DF2": 1.33, "RPBE": 0.06, "ωB97M-V": 1.81}, {"member": "3", "note": "[surface] + 3 Sn(acac)₂ → [vacancy] + ZrF(acac)₃ + 3 SnF(acac). It starts from a rebuilt surface, 0.85 eV below the prepared one in r²SCAN+rVV10, in which the Zr atom has already come out onto the surface, 6.4 Å from its site, and has 6 F as neighbours. An O and an F have also traded sites 8 Å from that atom, which gives 0.2 eV of that gain. The whole face can rebuild to a lower form. Its own record lists a doubt.", "r²SCAN+rVV10": 1.77, "HSE06-D3(BJ)": 1.64, "rev-vdW-DF2": 1.4, "RPBE": 0.25, "ωB97M-V": 1.85}, {"member": "4", "note": "[surface] + 4 Sn(acac)₂ → [vacancy] + Zr(acac)₄ + 4 SnF(acac). It starts from a rebuilt surface, 0.85 eV below the prepared one in r²SCAN+rVV10, in which the Zr atom has already come out onto the surface, 6.4 Å from its site, and has 6 F as neighbours. An O and an F have also traded sites 8 Å from that atom, which gives 0.2 eV of that gain. The whole face can rebuild to a lower form. Its own record lists a doubt.", "r²SCAN+rVV10": 1.82, "HSE06-D3(BJ)": 1.72, "rev-vdW-DF2": 1.49, "RPBE": 0.6, "ωB97M-V": 1.85}], "agreement": {"margin": 0.03, "all methods but RPBE": {"on_each_member's_sign": {"agree": 4, "disagree": 0}, "on_each_pair's_order": {"agree": 4, "disagree": 0, "too_close_to_tell": 2}}, "all methods": {"on_each_member's_sign": {"agree": 4, "disagree": 0}, "on_each_pair's_order": {"agree": 3, "disagree": 1, "too_close_to_tell": 2}}, "HSE06-D3(BJ) against r²SCAN+rVV10": {"on_each_member's_sign": {"agree": 4, "disagree": 0}, "on_each_pair's_order": {"agree": 5, "disagree": 0, "too_close_to_tell": 1}, "mean_difference": -0.155, "mean_absolute_difference_as_percent_of_the_mean_size": 8.2, "mean_absolute_difference_in_changes_between_members_as_percent_of_their_mean_size": 26.9}, "rev-vdW-DF2 against r²SCAN+rVV10": {"on_each_member's_sign": {"agree": 4, "disagree": 0}, "on_each_pair's_order": {"agree": 5, "disagree": 0, "too_close_to_tell": 1}, "mean_difference": -0.408, "mean_absolute_difference_as_percent_of_the_mean_size": 21.6, "mean_absolute_difference_in_changes_between_members_as_percent_of_their_mean_size": 41.0}, "ωB97M-V against r²SCAN+rVV10": {"on_each_member's_sign": {"agree": 4, "disagree": 0}, "on_each_pair's_order": {"agree": 4, "disagree": 0, "too_close_to_tell": 2}, "mean_difference": 0.0525, "mean_absolute_difference_as_percent_of_the_mean_size": 2.8, "mean_absolute_difference_in_changes_between_members_as_percent_of_their_mean_size": 12.7}, "RPBE against r²SCAN+rVV10": {"on_each_member's_sign": {"agree": 4, "disagree": 0}, "on_each_pair's_order": {"agree": 4, "disagree": 1, "too_close_to_tell": 1}, "mean_difference": -1.56, "mean_absolute_difference_as_percent_of_the_mean_size": 82.3, "mean_absolute_difference_in_changes_between_members_as_percent_of_their_mean_size": 137.3}}}]}